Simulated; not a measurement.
{"formula": "KSbBr6", "space_group": "P4_2/m", "property": "spin–orbit splittings at the band edges", "method": {"name": "r²SCAN with spin–orbit coupling", "program": "dft", "known_error": "In our tests on 11 semiconductors with no atom heavier than tellurium, r²SCAN's split-off energies were typically 5% under the measured ones (in Carrier and Wei, arXiv:cond-mat/0403409), while its gaps are usually too narrow, and its spin splittings have had only one test against measurement (Sakano et al., arXiv:1205.3005)."}, "notes": ["The bands, and so the gap, were made self-consistent with spin–orbit coupling, with no atom moved.", "The crystal has an inversion, which with time reversal keeps every level twofold, so no band's spins are split.", "The remaining notes are on the crystal's structure and ground state.", "The gap of a halide in r²SCAN+rVV10 is typically 25 to 35% too narrow, by our tests."], "values": {"r²SCAN_gap_without_the_coupling_eV": 1.35, "r²SCAN_gap_with_the_coupling_eV": 1.33, "valence_top_at": "M", "conduction_bottom_at": "Γ", "valence_spin_splitting_meV": 0, "valence_spin_splitting_coefficient_α_eV_Å": 0, "conduction_spin_splitting_meV": 0, "conduction_spin_splitting_coefficient_α_eV_Å": 0}, "structure": {"cell": {"a": 6.947, "c": 11.487}, "sites": [["K", "2e", 0, 0, 0.25], ["Sb", "2c", 0, 0.5, 0], ["Br", "4j", 0.1992, 0.1835, 0], ["Br", "8k", 0.2321, 0.6283, 0.157]], "relaxed_in": "r²SCAN+rVV10", "starting_structure": "a calculated one, made by putting other elements into a structure from the Materials Project or the Crystallography Open Database and relaxing it with the learned potential PET-OMat"}, "ground_state": {"method": "r²SCAN+rVV10", "program": "dft", "energy_above_hull_meV_per_atom": 10, "magnetic_order": "none"}, "notes_on_the_results": {"notes": ["Without the coupling, the valence edge at M has three levels within 148 meV. With it, the second pair of levels there lies 104 meV lower than the first, and the third 209 meV lower. The closest fit to one threefold level has a split-off energy of 121 meV. That doesn't count as a value, since without the coupling another level lies only 86 meV beyond them, and may be among those pairs.", "Without the coupling, the conduction edge isn't a threefold level that lies clear of the other bands, so it gets no split-off energy.", "The remaining notes are on the crystal's structure and ground state.", "The crystal lies 10 meV per atom above another structure of this formula, one from Alexandria in space group C2/c."]}, "run_times": {"this_property": ["r²SCAN single point, 2 runs (16 atoms): 10 s (16 k-points) and 18 s (64 k-points) on 4 vCPUs (Intel Xeon).", "r²SCAN single point with band energies (16 atoms, 16 k-points, bands at 40 k-points): 15 s on 16 vCPUs (Intel Xeon).", "r²SCAN single point with band energies (16 atoms, 16 k-points, bands at 19 k-points): 22 s on 4 vCPUs (Intel Xeon).", "r²SCAN+SOC single point with band energies (16 atoms, 16 k-points, with a search for the band edges over many further k-points): 16 s on 16 vCPUs (Intel Xeon).", "Together these used 12 vCPU-minutes."]}}